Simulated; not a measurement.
{"formula": "MgHg2S3", "space_group": "Cmc2_1", "property": "Raman spectrum", "method": {"name": "harmonic modes at Γ, from force constants by displacements in r²SCAN+rVV10, and Born charges and Raman tensors by perturbation theory in r²SCAN, with Placzek's formula for a powder's areas at 532 nm and 300 K, off resonance", "program": "The DFT code, with our own scripts for the modes, their symmetries and their areas", "known_error": "In our tests on 40 insulators, half of 110 measured Raman lines were met within 1.4%, and nine in ten within 7%; the line of largest area was the one that is measured strongest in 8 of 10 crystals (whose spectra we took from memory), and no efficiency was set against a measured one."}, "notes": ["Strongest means of largest area. Widths aren't calculated, and a narrow line may stand taller.", "Only a few kinds of bond are examined in naming a mode's motion, so it may also stretch others.", "Stability away from Γ wasn't calculated.", "The values leave out spin–orbit coupling.", "The remaining notes are on the crystal's structure and ground state.", "Without spin–orbit coupling, a narrow gap in r²SCAN+rVV10 of a compound of Sb, Te, Hg or Tl can be too wide as well as too narrow."], "caution": "Some of these results are doubtful; see the notes after them.", "values": {"lines_allowed_by_symmetry": 33, "strongest_line_cm-1": 89, "strongest_line_percent_of_area": 45, "strongest_line_efficiency_1e-9_per_cm_per_sr": 980, "total_efficiency_1e-9_per_cm_per_sr": 2200, "lines": [{"frequency_cm-1": 24, "symmetry": "A2", "area_percent_of_strongest": null, "kinetic_energy_and_motion": "Hg 91%"}, {"frequency_cm-1": 25, "symmetry": "A1", "area_percent_of_strongest": null, "kinetic_energy_and_motion": "Hg 91%"}, {"frequency_cm-1": 33, "symmetry": "B1", "area_percent_of_strongest": null, "kinetic_energy_and_motion": "Hg 96%"}, {"frequency_cm-1": 34, "symmetry": "A2", "area_percent_of_strongest": null, "kinetic_energy_and_motion": "Hg 95%"}, {"frequency_cm-1": 46, "symmetry": "B2", "area_percent_of_strongest": null, "kinetic_energy_and_motion": "Hg 89%"}, {"frequency_cm-1": 47, "symmetry": "A1", "area_percent_of_strongest": null, "kinetic_energy_and_motion": "Hg 86%"}, {"frequency_cm-1": 51, "symmetry": "B1", "area_percent_of_strongest": 17, "kinetic_energy_and_motion": "Hg 84%"}, {"frequency_cm-1": 57, "symmetry": "A2", "area_percent_of_strongest": 11, "kinetic_energy_and_motion": "Hg 84%"}, {"frequency_cm-1": 63, "symmetry": "B2", "area_percent_of_strongest": 6, "kinetic_energy_and_motion": "Hg 82%"}, {"frequency_cm-1": 89, "symmetry": "A1", "area_percent_of_strongest": 100, "kinetic_energy_and_motion": "S 46%, Mg 36%, Hg 17%"}, {"frequency_cm-1": 126, "symmetry": "B2", "area_percent_of_strongest": 13, "kinetic_energy_and_motion": "S 41%, Hg 35%, Mg 24%"}, {"frequency_cm-1": 135, "symmetry": "B1", "area_percent_of_strongest": 8, "kinetic_energy_and_motion": "S 45%, Hg 33%, Mg 22%"}, {"frequency_cm-1": 156, "symmetry": "A2", "area_percent_of_strongest": 15, "kinetic_energy_and_motion": "S 48%, Mg 34%, Hg 18%"}, {"frequency_cm-1": 165, "symmetry": "A1", "area_percent_of_strongest": 19, "kinetic_energy_and_motion": "S 55%, Mg 28%, Hg 17%"}, {"frequency_cm-1": 199, "symmetry": "B2", "area_percent_of_strongest": "<1", "kinetic_energy_and_motion": "S 61%, Mg 30%"}, {"frequency_cm-1": 217, "symmetry": "A1", "area_percent_of_strongest": 3, "kinetic_energy_and_motion": "S 86%; stretches Hg–S"}, {"frequency_cm-1": 229, "symmetry": "A2", "area_percent_of_strongest": "<1", "kinetic_energy_and_motion": "S 91%; stretches Hg–S"}, {"frequency_cm-1": 233, "symmetry": "B2", "area_percent_of_strongest": 2, "kinetic_energy_and_motion": "S 81%; stretches Hg–S"}, {"frequency_cm-1": 235, "symmetry": "B1", "area_percent_of_strongest": 1, "kinetic_energy_and_motion": "S 86%; stretches Hg–S"}, {"frequency_cm-1": 255, "symmetry": "A2", "area_percent_of_strongest": 3, "kinetic_energy_and_motion": "S 95%; stretches Hg–S"}, {"frequency_cm-1": 256, "symmetry": "A1", "area_percent_of_strongest": 4, "kinetic_energy_and_motion": "S 83%; stretches Hg–S"}, {"frequency_cm-1": 263, "symmetry": "B1", "area_percent_of_strongest": 2, "kinetic_energy_and_motion": "S 92%; stretches Hg–S"}, {"frequency_cm-1": 265, "symmetry": "A2", "area_percent_of_strongest": "<1", "kinetic_energy_and_motion": "S 98%; stretches Hg–S"}, {"frequency_cm-1": 266, "symmetry": "B1", "area_percent_of_strongest": 1, "kinetic_energy_and_motion": "S 95%; stretches Hg–S"}, {"frequency_cm-1": 267, "symmetry": "B2", "area_percent_of_strongest": "<1", "kinetic_energy_and_motion": "S 97%; stretches Hg–S"}, {"frequency_cm-1": 273, "symmetry": "A1", "area_percent_of_strongest": 8, "kinetic_energy_and_motion": "S 96%; stretches Hg–S"}, {"frequency_cm-1": 294, "symmetry": "B2", "area_percent_of_strongest": "<1", "kinetic_energy_and_motion": "S 98%"}, {"frequency_cm-1": 333, "symmetry": "B2", "area_percent_of_strongest": 1, "kinetic_energy_and_motion": "Mg 62%, S 38%; stretches Mg–S"}, {"frequency_cm-1": 341, "symmetry": "A1", "area_percent_of_strongest": 6, "kinetic_energy_and_motion": "Mg 51%, S 49%; stretches Mg–S"}, {"frequency_cm-1": 342, "symmetry": "A2", "area_percent_of_strongest": "<1", "kinetic_energy_and_motion": "Mg 56%, S 44%; stretches Mg–S"}, {"frequency_cm-1": 346, "symmetry": "B1", "area_percent_of_strongest": 1, "kinetic_energy_and_motion": "Mg 50%, S 50%; stretches Mg–S"}, {"frequency_cm-1": 353, "symmetry": "B2", "area_percent_of_strongest": "<1", "kinetic_energy_and_motion": "Mg 54%, S 46%; stretches Mg–S"}, {"frequency_cm-1": 357, "symmetry": "A1", "area_percent_of_strongest": "<1", "kinetic_energy_and_motion": "Mg 50%, S 50%; stretches Mg–S"}], "optical_modes_by_where_symmetry_allows_them": {"Raman": "8A2", "Raman and infrared": "9A1 + 7B1 + 9B2"}, "mean_electronic_permittivity": 6.28}, "structure": {"cell": {"a": 12.297, "b": 7.113, "c": 6.719}, "sites": [["Mg", "4a", 0, 0.1656, 0], ["Hg", "8b", 0.1652, 0.3282, 0.4989], ["S", "4a", 0, 0.1514, 0.3625], ["S", "8b", 0.1608, 0.3306, 0.8799]], "relaxed_in": "r²SCAN+rVV10", "starting_structure": "a calculated one from the Alexandria database"}, "ground_state": {"method": "r²SCAN+rVV10", "program": "dft", "energy_above_hull_meV_per_atom": 53, "magnetic_order": "none"}, "notes_on_the_results": {"notes": ["Its lines under 50 cm⁻¹ aren't counted among the strongest, in the shares or in the efficiencies. They lie close to the laser's own line, and their areas go nearly as the inverse square of an unsure frequency. As calculated, and in percent of the strongest line above 50 cm⁻¹, those areas are 72 at 24, 65 at 25, under 1 at 33, 2 at 34, 16 at 46 and 40 at 47 cm⁻¹.", "In the vibration at 89 cm⁻¹, with the largest move of an atom taken as 0.1 Å, the first-order changes of length include −0.02 to +0.04 Å for Hg–S (2.55 to 2.56 Å long).", "For the three strongest lines above 50 cm⁻¹, the sites with at least 15% of the kinetic energy are: S1 (41%), Mg (36%) and Hg (17%) in the A1 line at 89 cm⁻¹; S2 (36%), Mg (28%), S1 (19%) and Hg (17%) in the A1 line at 165 cm⁻¹; Hg (84%) in the B1 line at 51 cm⁻¹. An element's sites are numbered in the structure's order.", "With a least direct gap of only 1.13 eV in r²SCAN+rVV10, the Raman strengths are rough, and in our test a gap of 1.2 eV gave ZnO the wrong strongest line. They grow fast as a gap narrows, so any error in the gap shows in them, and a laser of 2.33 eV that is near the real gap, or above it, gives other strengths, by resonance.", "Polar modes are given at their transverse frequencies, with only the Raman area that is scattered within about 15 cm⁻¹ of those. Their longitudinal and oblique waves scatter at other frequencies, up to 379 cm⁻¹, and are left out of the lines, the total and the shares."]}, "run_times": {"this_property": ["r²SCAN+rVV10 finite-difference Γ-point phonons with their ground state (12 atoms, 96 k-points): 2.5 min on 16 vCPUs (AMD EPYC).", "r²SCAN DFPT permittivity and Born charges with their ground state (12 atoms, 96 k-points, 384-point k-mesh for the density and further k-points of its own for the field's response): 2.3 min on 16 vCPUs (AMD EPYC).", "r²SCAN DFPT Raman tensors and χ⁽²⁾ with their ground state (12 atoms, 4×4×4 k-mesh, 7×7×7 k-mesh for the density and further k-points of its own for the field's response): 10 min on 16 vCPUs (AMD EPYC).", "Together these used 4.1 vCPU-hours."]}}